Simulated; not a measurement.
{"formula": "TlGaSe2", "space_group": "C2/c", "property": "relaxed structure and ground state", "method": {"name": "BEEF-vdW", "program": "VASP 6.6.1", "in_general": "The crystal is relaxed with density functional theory in VASP, a plane-wave PAW code, using BEEF-vdW, a nonlocal van der Waals functional that was trained on molecules, solids and surfaces, with spin. DFT starts from a learned potential's guess (PET-MAD or PET-OMat) where that lies near the starting structure, and from the starting structure too where the guess goes far. A few collinear magnetic orders are tried wherever a moment survives, and the relaxation keeps the starting symmetry unless such an order lowers it. All this is at 0 K, for perfectly ordered crystals, without zero-point energy, spin–orbit coupling or a Hubbard U. VASP gives the energies, forces and stresses, and our own optimiser moves the atoms and the cell, with the stress corrected for the finite cutoff.", "caveats": ["Spin–orbit coupling, which is left out, may narrow this gap. In our tests on 202 insulators with thallium, pooled over methods from PBE and r²SCAN to hybrids and G₀W₀, it took 0.15 eV off the gap in the median, and up to 1.0."]}, "structure": {"cell": {"a": 11.101, "b": 11.076, "c": 16.274, "beta": 99.89}, "sites": [["Tl", "8f", 0.0589, 0.2132, 0.3951], ["Tl", "8f", 0.2333, 0.4247, 0.1179], ["Ga", "8f", 0.1006, 0.1868, 0.665], ["Ga", "8f", 0.1454, 0.4341, 0.8368], ["Se", "4e", 0, 0.4325, 0.25], ["Se", "4e", 0, 0.9526, 0.25], ["Se", "8f", 0.0521, 0.3033, 0.9304], ["Se", "8f", 0.2121, 0.0692, 0.5726], ["Se", "8f", 0.2411, 0.19, 0.2488]], "relaxed_in": "BEEF-vdW", "starting_structure": "a measured one from the Crystallography Open Database", "before_relaxation": {"space_group": "C2/c", "cell": {"a": 10.779, "b": 10.776, "c": 15.663, "beta": 99.99}, "sites": [["Tl", "8f", 0.0353, 0.1891, 0.386], ["Tl", "8f", 0.2156, 0.4377, 0.1136], ["Ga", "8f", 0.1, 0.191, 0.662], ["Ga", "8f", 0.145, 0.438, 0.839], ["Se", "4e", 0, 0.426, 0.25], ["Se", "4e", 0, 0.946, 0.25], ["Se", "8f", 0.048, 0.312, 0.938], ["Se", "8f", 0.207, 0.062, 0.571], ["Se", "8f", 0.238, 0.19, 0.248]]}}, "values": {"volume_Å3_per_atom": 30.8, "density_g_per_cm3": 5.82, "formation_energy_eV_per_atom": -0.609, "band_gap_eV": 1.45, "least_direct_gap_eV": 1.45, "magnetic_order": "none"}, "measured": ["Measured at an unlisted temperature: a = 10.779 Å, b = 10.776 Å, c = 15.663 Å and β = 99.99° (Johnsen et al., Chemistry of Materials, 2011; COD 4000782). The relaxed volume is 10.0% larger. In the measured cell, the relaxed fractional coordinates put the farthest atom 0.37 Å from its measured place. One Tl atom's nearest neighbours in the measured crystal include Se at 3.31 Å, and in the relaxed one those two lie 3.74 Å apart, while another Se has come from 3.84 to 3.48 Å."], "notes_on_the_results": {"notes": ["Relaxed TlGaSe₂: space group C2/c, 32 atoms in the primitive cell, 30.80 Å³ per atom, 5.82 g/cm³", "Neighbours: Tl1 has 7 Se at 3.37 to 3.74 Å [1 more Se at 4.43 Å]. Tl2 has 7 Se at 3.35 to 3.65 Å [1 more Se at 4.35 Å]. Ga1 and Ga2 have 4 Se at 2.45 to 2.48 Å [GaSe₄ tetrahedron, angles 105 to 115°]. Se1, Se2 and Se5 have 2 Ga at 2.45 to 2.46 Å (102 to 106° apart) and 4 Tl at 3.35 to 3.74 Å. Se3 and Se4 have 2 Ga at 2.46 to 2.48 Å (104 to 107° apart) and 3 Tl at 3.43 to 3.65 Å. The shortest Ga–Ga distance is 3.84 Å, Tl–Ga 3.89 Å and Tl–Tl 3.97 Å.", "DFT ends in this structure both from the starting structure and from a learned potential's guess.", "Formation energy: −0.609 eV per atom, from hcp Tl (space group P6_3/mmc), α-Ga (space group Cmce) and trigonal Se (space group P3_121).", "Magnetism: no moments survive from a start with parallel spins.", "Band gap (BEEF-vdW): 1.45 eV, direct, at Γ. Spin–orbit coupling, which is left out, may narrow this gap. In our tests on 202 insulators with thallium, pooled over methods from PBE and r²SCAN to hybrids and G₀W₀, it took 0.15 eV off the gap in the median, and up to 1.0."]}, "run_times": {"this_calculation": ["The learned potential PET-MAD, first guess at the structure, which DFT may not use (32 atoms): 17 s on 4 vCPUs (Intel Xeon).", "VASP, BEEF-vdW single point, 2 runs (32 atoms, 9 k-points, spin-polarised, light settings): 2.5 to 4.6 min each on 32 vCPUs.", "The learned potential PET-OMat, finite-difference Hessian to precondition DFT's relaxation, 3 runs (32 atoms): 9 to 13 s each on 4 vCPUs, summing to 32 s.", "VASP, BEEF-vdW relaxation, 3 runs (32 atoms): from 9.2 min (4 k-points, 10 steps) to 29 min (9 k-points, 10 steps) on 32 vCPUs (AMD EPYC), summing to 57 min.", "VASP, BEEF-vdW single point with band energies (32 atoms, 12 k-points, bands at 46 k-points): 16 min on 32 vCPUs (AMD EPYC).", "Together these used 42 vCPU-hours."]}}